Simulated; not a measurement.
{"formula": "N2H9InP2O8", "space_group": "Fdd2", "property": "Raman spectrum", "method": {"name": "harmonic modes at Γ, from force constants, Born charges and Raman tensors by perturbation theory in r²SCAN, with Placzek's formula for a powder's areas at 532 nm and 300 K, off resonance", "program": "The DFT code, with our own scripts for the modes, their symmetries and their areas", "known_error": "In our tests on 40 insulators, half of 110 measured Raman lines were met within 1.4%, and nine in ten within 7%; none of those crystals had an imaginary mode at Γ."}, "notes": ["Strongest means of largest area. Widths aren't calculated, and a narrow line may stand taller.", "A mode whose frequency is imaginary or zero has no Raman strength.", "Only a few kinds of bond are examined in naming a mode's motion, so it may also stretch others.", "A negative frequency is an imaginary one.", "The remaining notes are on the crystal's structure and ground state.", "The gap in r²SCAN is typically 20 to 30% too narrow, by our tests."], "caution": "Some of these results are doubtful; see the notes after them.", "values": {"lines_allowed_by_symmetry": 129, "strongest_line_cm-1": null, "strongest_line_percent_of_area": null, "strongest_line_efficiency_1e-9_per_cm_per_sr": null, "total_efficiency_1e-9_per_cm_per_sr": null, "lines": [{"frequency_cm-1": -488, "symmetry": "B2", "area_percent_of_strongest": null, "kinetic_energy_and_motion": "H 61%, P 23%; stretches O–H antisymmetrically"}, {"frequency_cm-1": -409, "symmetry": "B1", "area_percent_of_strongest": null, "kinetic_energy_and_motion": "H 51%, P 25%"}, {"frequency_cm-1": 63, "symmetry": "A2", "area_percent_of_strongest": null, "kinetic_energy_and_motion": "O 45%, In 29%"}, {"frequency_cm-1": 76, "symmetry": "B2", "area_percent_of_strongest": null, "kinetic_energy_and_motion": "O 74%; turns HP₂O₈ groups"}, {"frequency_cm-1": 86, "symmetry": "B2", "area_percent_of_strongest": null, "kinetic_energy_and_motion": "O 51%, In 25%"}, {"frequency_cm-1": 90, "symmetry": "B1", "area_percent_of_strongest": null, "kinetic_energy_and_motion": "O 59%, N 26%"}, {"frequency_cm-1": 106, "symmetry": "B2", "area_percent_of_strongest": null, "kinetic_energy_and_motion": "O 74%"}, {"frequency_cm-1": 109, "symmetry": "B2", "area_percent_of_strongest": null, "kinetic_energy_and_motion": "In 42%, O 30%, N 18%"}, {"frequency_cm-1": 118, "symmetry": "A2", "area_percent_of_strongest": null, "kinetic_energy_and_motion": "O 78%; bends HP₂O₈ groups"}, {"frequency_cm-1": 127, "symmetry": "B1", "area_percent_of_strongest": null, "kinetic_energy_and_motion": "O 46%, In 24%, P 19%"}, {"frequency_cm-1": 130, "symmetry": "A1", "area_percent_of_strongest": null, "kinetic_energy_and_motion": "N 46%, O 26%, H 19%; shifts NH₄ groups"}, {"frequency_cm-1": 135, "symmetry": "A1", "area_percent_of_strongest": null, "kinetic_energy_and_motion": "O 55%, In 22%; bends HP₂O₈ groups"}, {"frequency_cm-1": 136, "symmetry": "A2", "area_percent_of_strongest": null, "kinetic_energy_and_motion": "O 49%, In 37%"}, {"frequency_cm-1": 137, "symmetry": "B1", "area_percent_of_strongest": null, "kinetic_energy_and_motion": "O 47%, N 32%, H 15%"}, {"frequency_cm-1": 142, "symmetry": "A2", "area_percent_of_strongest": null, "kinetic_energy_and_motion": "N 49%, H 23%, O 15%; shifts NH₄ groups"}, {"frequency_cm-1": 151, "symmetry": "B2", "area_percent_of_strongest": null, "kinetic_energy_and_motion": "O 50%, N 21%"}, {"frequency_cm-1": 154, "symmetry": "B1", "area_percent_of_strongest": null, "kinetic_energy_and_motion": "In 44%, O 24%, P 16%"}, {"frequency_cm-1": 156, "symmetry": "A1", "area_percent_of_strongest": null, "kinetic_energy_and_motion": "N 35%, O 34%, H 16%"}, {"frequency_cm-1": 167, "symmetry": "B1", "area_percent_of_strongest": null, "kinetic_energy_and_motion": "O 71%"}, {"frequency_cm-1": 175, "symmetry": "A1", "area_percent_of_strongest": null, "kinetic_energy_and_motion": "O 74%; bends HP₂O₈ groups"}, {"frequency_cm-1": 179, "symmetry": "B2", "area_percent_of_strongest": null, "kinetic_energy_and_motion": "N 38%, O 38%, H 19%"}, {"frequency_cm-1": 182, "symmetry": "A1", "area_percent_of_strongest": null, "kinetic_energy_and_motion": "O 41%, N 38%"}, {"frequency_cm-1": 187, "symmetry": "A2", "area_percent_of_strongest": null, "kinetic_energy_and_motion": "O 80%; bends HP₂O₈ groups"}, {"frequency_cm-1": 193, "symmetry": "B1", "area_percent_of_strongest": null, "kinetic_energy_and_motion": "O 57%, N 18%"}, {"frequency_cm-1": 198, "symmetry": "A2", "area_percent_of_strongest": null, "kinetic_energy_and_motion": "O 58%, N 20%"}, {"frequency_cm-1": 212, "symmetry": "B1", "area_percent_of_strongest": null, "kinetic_energy_and_motion": "N 48%, O 27%, H 15%; shifts NH₄ groups"}, {"frequency_cm-1": 214, "symmetry": "A1", "area_percent_of_strongest": null, "kinetic_energy_and_motion": "O 60%, N 24%"}, {"frequency_cm-1": 220, "symmetry": "B2", "area_percent_of_strongest": null, "kinetic_energy_and_motion": "O 49%, In 29%"}, {"frequency_cm-1": 228, "symmetry": "A2", "area_percent_of_strongest": null, "kinetic_energy_and_motion": "N 71%, H 19%; shifts NH₄ groups"}, {"frequency_cm-1": 241, "symmetry": "B1", "area_percent_of_strongest": null, "kinetic_energy_and_motion": "O 47%, In 31%"}, {"frequency_cm-1": 246, "symmetry": "A1", "area_percent_of_strongest": null, "kinetic_energy_and_motion": "N 50%, O 26%, H 16%; shifts NH₄ groups"}, {"frequency_cm-1": 257, "symmetry": "B1", "area_percent_of_strongest": null, "kinetic_energy_and_motion": "N 41%, O 26%, H 17%"}, {"frequency_cm-1": 259, "symmetry": "B2", "area_percent_of_strongest": null, "kinetic_energy_and_motion": "N 43%, O 29%"}, {"frequency_cm-1": 263, "symmetry": "A2", "area_percent_of_strongest": null, "kinetic_energy_and_motion": "N 60%, H 19%, O 17%; shifts NH₄ groups"}, {"frequency_cm-1": 302, "symmetry": "B2", "area_percent_of_strongest": null, "kinetic_energy_and_motion": "N 53%, H 18%; shifts NH₄ groups"}, {"frequency_cm-1": 305, "symmetry": "A1", "area_percent_of_strongest": null, "kinetic_energy_and_motion": "O 80%; bends HP₂O₈ groups"}, {"frequency_cm-1": 316, "symmetry": "A2", "area_percent_of_strongest": null, "kinetic_energy_and_motion": "O 84%; bends HP₂O₈ groups"}, {"frequency_cm-1": 344, "symmetry": "B1", "area_percent_of_strongest": null, "kinetic_energy_and_motion": "O 82%"}, {"frequency_cm-1": 344, "symmetry": "A1", "area_percent_of_strongest": null, "kinetic_energy_and_motion": "O 69%; bends HP₂O₈ groups"}, {"frequency_cm-1": 346, "symmetry": "B2", "area_percent_of_strongest": null, "kinetic_energy_and_motion": "O 58%, In 15%; stretches In–O"}, {"frequency_cm-1": 349, "symmetry": "A2", "area_percent_of_strongest": null, "kinetic_energy_and_motion": "O 63%, In 19%; bends HP₂O₈ groups"}, {"frequency_cm-1": 356, "symmetry": "B1", "area_percent_of_strongest": null, "kinetic_energy_and_motion": "O 67%, H 19%"}, {"frequency_cm-1": 370, "symmetry": "A1", "area_percent_of_strongest": null, "kinetic_energy_and_motion": "O 67%, H 25%; bends HP₂O₈ groups"}, {"frequency_cm-1": 374, "symmetry": "B2", "area_percent_of_strongest": null, "kinetic_energy_and_motion": "O 90%; bends HP₂O₈ groups"}, {"frequency_cm-1": 375, "symmetry": "A2", "area_percent_of_strongest": null, "kinetic_energy_and_motion": "O 74%, H 22%; bends HP₂O₈ groups"}, {"frequency_cm-1": 379, "symmetry": "B1", "area_percent_of_strongest": null, "kinetic_energy_and_motion": "H 56%, O 29%"}, {"frequency_cm-1": 386, "symmetry": "A1", "area_percent_of_strongest": null, "kinetic_energy_and_motion": "H 48%, O 41%"}, {"frequency_cm-1": 389, "symmetry": "B2", "area_percent_of_strongest": null, "kinetic_energy_and_motion": "H 71%, O 19%; turns NH₄ groups"}, {"frequency_cm-1": 407, "symmetry": "A2", "area_percent_of_strongest": null, "kinetic_energy_and_motion": "H 61%, O 31%; turns NH₄ groups"}, {"frequency_cm-1": 427, "symmetry": "B2", "area_percent_of_strongest": null, "kinetic_energy_and_motion": "H 50%, O 49%"}, {"frequency_cm-1": 429, "symmetry": "B1", "area_percent_of_strongest": null, "kinetic_energy_and_motion": "O 79%, H 19%; bends HP₂O₈ groups"}, {"frequency_cm-1": 453, "symmetry": "A2", "area_percent_of_strongest": null, "kinetic_energy_and_motion": "H 92%; turns NH₄ groups"}, {"frequency_cm-1": 456, "symmetry": "B2", "area_percent_of_strongest": null, "kinetic_energy_and_motion": "O 53%, H 45%"}, {"frequency_cm-1": 469, "symmetry": "B1", "area_percent_of_strongest": null, "kinetic_energy_and_motion": "H 81%, O 17%; turns NH₄ groups"}, {"frequency_cm-1": 474, "symmetry": "A1", "area_percent_of_strongest": null, "kinetic_energy_and_motion": "H 95%; turns NH₄ groups"}, {"frequency_cm-1": 509, "symmetry": "B1", "area_percent_of_strongest": null, "kinetic_energy_and_motion": "H 86%; turns NH₄ groups"}, {"frequency_cm-1": 510, "symmetry": "A1", "area_percent_of_strongest": null, "kinetic_energy_and_motion": "H 72%, O 19%; turns NH₄ groups"}, {"frequency_cm-1": 516, "symmetry": "A2", "area_percent_of_strongest": null, "kinetic_energy_and_motion": "H 91%; turns NH₄ groups"}, {"frequency_cm-1": 519, "symmetry": "B2", "area_percent_of_strongest": null, "kinetic_energy_and_motion": "H 85%; turns NH₄ groups"}, {"frequency_cm-1": 520, "symmetry": "A1", "area_percent_of_strongest": null, "kinetic_energy_and_motion": "O 56%, H 22%, P 19%; bends HP₂O₈ groups"}, {"frequency_cm-1": 529, "symmetry": "A2", "area_percent_of_strongest": null, "kinetic_energy_and_motion": "O 78%, P 20%; bends HP₂O₈ groups"}, {"frequency_cm-1": 533, "symmetry": "B1", "area_percent_of_strongest": null, "kinetic_energy_and_motion": "O 59%, P 27%; bends HP₂O₈ groups"}, {"frequency_cm-1": 547, "symmetry": "B2", "area_percent_of_strongest": null, "kinetic_energy_and_motion": "O 67%, P 26%; bends HP₂O₈ groups"}, {"frequency_cm-1": 549, "symmetry": "A2", "area_percent_of_strongest": null, "kinetic_energy_and_motion": "O 66%, P 33%; bends HP₂O₈ groups"}, {"frequency_cm-1": 551, "symmetry": "A1", "area_percent_of_strongest": null, "kinetic_energy_and_motion": "O 70%, P 28%; bends HP₂O₈ groups"}, {"frequency_cm-1": 563, "symmetry": "A1", "area_percent_of_strongest": null, "kinetic_energy_and_motion": "O 81%; bends HP₂O₈ groups"}, {"frequency_cm-1": 565, "symmetry": "A2", "area_percent_of_strongest": null, "kinetic_energy_and_motion": "O 77%, P 15%; bends HP₂O₈ groups"}, {"frequency_cm-1": 577, "symmetry": "B2", "area_percent_of_strongest": null, "kinetic_energy_and_motion": "O 64%, P 25%; bends HP₂O₈ groups"}, {"frequency_cm-1": 579, "symmetry": "B1", "area_percent_of_strongest": null, "kinetic_energy_and_motion": "O 71%, P 23%; bends HP₂O₈ groups"}, {"frequency_cm-1": 641, "symmetry": "B2", "area_percent_of_strongest": null, "kinetic_energy_and_motion": "O 83%; bends HP₂O₈ groups"}, {"frequency_cm-1": 664, "symmetry": "B1", "area_percent_of_strongest": null, "kinetic_energy_and_motion": "O 87%; bends HP₂O₈ groups"}, {"frequency_cm-1": 666, "symmetry": "A1", "area_percent_of_strongest": null, "kinetic_energy_and_motion": "O 74%, P 23%"}, {"frequency_cm-1": 671, "symmetry": "A2", "area_percent_of_strongest": null, "kinetic_energy_and_motion": "O 75%, P 21%"}, {"frequency_cm-1": 943, "symmetry": "B2", "area_percent_of_strongest": null, "kinetic_energy_and_motion": "O 85%; stretches P–O"}, {"frequency_cm-1": 949, "symmetry": "B1", "area_percent_of_strongest": null, "kinetic_energy_and_motion": "O 89%; stretches P–O"}, {"frequency_cm-1": 969, "symmetry": "A2", "area_percent_of_strongest": null, "kinetic_energy_and_motion": "O 89%; stretches P–O"}, {"frequency_cm-1": 974, "symmetry": "A1", "area_percent_of_strongest": null, "kinetic_energy_and_motion": "O 89%; stretches P–O"}, {"frequency_cm-1": 1026, "symmetry": "B2", "area_percent_of_strongest": null, "kinetic_energy_and_motion": "O 59%, P 40%; stretches P–O antisymmetrically"}, {"frequency_cm-1": 1027, "symmetry": "A1", "area_percent_of_strongest": null, "kinetic_energy_and_motion": "O 60%, P 39%; stretches P–O antisymmetrically"}, {"frequency_cm-1": 1029, "symmetry": "A2", "area_percent_of_strongest": null, "kinetic_energy_and_motion": "O 66%, P 33%; stretches P–O"}, {"frequency_cm-1": 1033, "symmetry": "B1", "area_percent_of_strongest": null, "kinetic_energy_and_motion": "O 60%, P 39%; stretches P–O antisymmetrically"}, {"frequency_cm-1": 1039, "symmetry": "A2", "area_percent_of_strongest": null, "kinetic_energy_and_motion": "O 68%, P 32%; stretches P–O"}, {"frequency_cm-1": 1061, "symmetry": "A1", "area_percent_of_strongest": null, "kinetic_energy_and_motion": "O 67%, P 33%; stretches P–O"}, {"frequency_cm-1": 1077, "symmetry": "A1", "area_percent_of_strongest": null, "kinetic_energy_and_motion": "O 65%, P 35%; stretches P–O"}, {"frequency_cm-1": 1079, "symmetry": "B2", "area_percent_of_strongest": null, "kinetic_energy_and_motion": "O 58%, P 40%; stretches P–O antisymmetrically"}, {"frequency_cm-1": 1090, "symmetry": "B1", "area_percent_of_strongest": null, "kinetic_energy_and_motion": "O 58%, P 41%; stretches P–O antisymmetrically"}, {"frequency_cm-1": 1140, "symmetry": "B2", "area_percent_of_strongest": null, "kinetic_energy_and_motion": "O 42%, P 29%, H 28%; stretches P–O symmetrically"}, {"frequency_cm-1": 1171, "symmetry": "A2", "area_percent_of_strongest": null, "kinetic_energy_and_motion": "O 61%, P 37%; stretches P–O antisymmetrically"}, {"frequency_cm-1": 1192, "symmetry": "B1", "area_percent_of_strongest": null, "kinetic_energy_and_motion": "H 37%, O 32%, P 30%; stretches P–O symmetrically"}, {"frequency_cm-1": 1347, "symmetry": "A1", "area_percent_of_strongest": null, "kinetic_energy_and_motion": "H 94%; bends HP₂O₈ groups"}, {"frequency_cm-1": 1356, "symmetry": "A2", "area_percent_of_strongest": null, "kinetic_energy_and_motion": "H 93%; bends HP₂O₈ groups"}, {"frequency_cm-1": 1385, "symmetry": "B2", "area_percent_of_strongest": null, "kinetic_energy_and_motion": "H 94%; bends HP₂O₈ groups"}, {"frequency_cm-1": 1389, "symmetry": "B1", "area_percent_of_strongest": null, "kinetic_energy_and_motion": "H 90%; bends HP₂O₈ groups"}, {"frequency_cm-1": 1432, "symmetry": "A1", "area_percent_of_strongest": null, "kinetic_energy_and_motion": "H 88%; bends NH₄ groups"}, {"frequency_cm-1": 1436, "symmetry": "B1", "area_percent_of_strongest": null, "kinetic_energy_and_motion": "H 89%; bends NH₄ groups"}, {"frequency_cm-1": 1438, "symmetry": "B2", "area_percent_of_strongest": null, "kinetic_energy_and_motion": "H 88%; bends NH₄ groups"}, {"frequency_cm-1": 1449, "symmetry": "A2", "area_percent_of_strongest": null, "kinetic_energy_and_motion": "H 89%; bends NH₄ groups"}, {"frequency_cm-1": 1461, "symmetry": "B1", "area_percent_of_strongest": null, "kinetic_energy_and_motion": "H 88%; bends NH₄ groups"}, {"frequency_cm-1": 1465, "symmetry": "A1", "area_percent_of_strongest": null, "kinetic_energy_and_motion": "H 88%; bends NH₄ groups"}, {"frequency_cm-1": 1509, "symmetry": "B2", "area_percent_of_strongest": null, "kinetic_energy_and_motion": "H 88%; bends NH₄ groups"}, {"frequency_cm-1": 1511, "symmetry": "A2", "area_percent_of_strongest": null, "kinetic_energy_and_motion": "H 88%; bends NH₄ groups"}, {"frequency_cm-1": 1529, "symmetry": "A2", "area_percent_of_strongest": null, "kinetic_energy_and_motion": "H 88%; bends NH₄ groups"}, {"frequency_cm-1": 1530, "symmetry": "B2", "area_percent_of_strongest": null, "kinetic_energy_and_motion": "H 88%; bends NH₄ groups"}, {"frequency_cm-1": 1540, "symmetry": "A1", "area_percent_of_strongest": null, "kinetic_energy_and_motion": "H 88%; bends NH₄ groups"}, {"frequency_cm-1": 1540, "symmetry": "B1", "area_percent_of_strongest": null, "kinetic_energy_and_motion": "H 88%; bends NH₄ groups"}, {"frequency_cm-1": 1720, "symmetry": "B2", "area_percent_of_strongest": null, "kinetic_energy_and_motion": "H 100%; bends NH₄ groups"}, {"frequency_cm-1": 1720, "symmetry": "A2", "area_percent_of_strongest": null, "kinetic_energy_and_motion": "H 100%; bends NH₄ groups"}, {"frequency_cm-1": 1734, "symmetry": "B1", "area_percent_of_strongest": null, "kinetic_energy_and_motion": "H 100%; bends NH₄ groups"}, {"frequency_cm-1": 1735, "symmetry": "A1", "area_percent_of_strongest": null, "kinetic_energy_and_motion": "H 100%; bends NH₄ groups"}, {"frequency_cm-1": 1739, "symmetry": "B2", "area_percent_of_strongest": null, "kinetic_energy_and_motion": "H 100%; bends NH₄ groups"}, {"frequency_cm-1": 1744, "symmetry": "A2", "area_percent_of_strongest": null, "kinetic_energy_and_motion": "H 100%; bends NH₄ groups"}, {"frequency_cm-1": 1783, "symmetry": "B1", "area_percent_of_strongest": null, "kinetic_energy_and_motion": "H 100%; bends NH₄ groups"}, {"frequency_cm-1": 1783, "symmetry": "A1", "area_percent_of_strongest": null, "kinetic_energy_and_motion": "H 100%; bends NH₄ groups"}, {"frequency_cm-1": 3027, "symmetry": "A1", "area_percent_of_strongest": null, "kinetic_energy_and_motion": "H 93%; stretches N–H"}, {"frequency_cm-1": 3028, "symmetry": "B2", "area_percent_of_strongest": null, "kinetic_energy_and_motion": "H 93%; stretches N–H"}, {"frequency_cm-1": 3032, "symmetry": "A2", "area_percent_of_strongest": null, "kinetic_energy_and_motion": "H 93%; stretches N–H"}, {"frequency_cm-1": 3036, "symmetry": "B1", "area_percent_of_strongest": null, "kinetic_energy_and_motion": "H 93%; stretches N–H"}, {"frequency_cm-1": 3210, "symmetry": "B1", "area_percent_of_strongest": null, "kinetic_energy_and_motion": "H 93%; stretches N–H antisymmetrically"}, {"frequency_cm-1": 3211, "symmetry": "A1", "area_percent_of_strongest": null, "kinetic_energy_and_motion": "H 93%; stretches N–H antisymmetrically"}, {"frequency_cm-1": 3214, "symmetry": "B2", "area_percent_of_strongest": null, "kinetic_energy_and_motion": "H 95%; stretches N–H"}, {"frequency_cm-1": 3218, "symmetry": "A2", "area_percent_of_strongest": null, "kinetic_energy_and_motion": "H 96%; stretches N–H"}, {"frequency_cm-1": 3288, "symmetry": "A1", "area_percent_of_strongest": null, "kinetic_energy_and_motion": "H 96%; stretches N–H"}, {"frequency_cm-1": 3288, "symmetry": "B1", "area_percent_of_strongest": null, "kinetic_energy_and_motion": "H 96%; stretches N–H"}, {"frequency_cm-1": 3294, "symmetry": "B2", "area_percent_of_strongest": null, "kinetic_energy_and_motion": "H 94%; stretches N–H"}, {"frequency_cm-1": 3309, "symmetry": "A2", "area_percent_of_strongest": null, "kinetic_energy_and_motion": "H 93%; stretches N–H antisymmetrically"}, {"frequency_cm-1": 3338, "symmetry": "B2", "area_percent_of_strongest": null, "kinetic_energy_and_motion": "H 91%; stretches N–H antisymmetrically"}, {"frequency_cm-1": 3338, "symmetry": "A2", "area_percent_of_strongest": null, "kinetic_energy_and_motion": "H 91%; stretches N–H antisymmetrically"}, {"frequency_cm-1": 3339, "symmetry": "B1", "area_percent_of_strongest": null, "kinetic_energy_and_motion": "H 91%; stretches N–H antisymmetrically"}, {"frequency_cm-1": 3342, "symmetry": "A1", "area_percent_of_strongest": null, "kinetic_energy_and_motion": "H 91%; stretches N–H antisymmetrically"}], "optical_modes_by_where_symmetry_allows_them": {"Raman": "32A2", "Raman and infrared": "31A1 + 33B1 + 33B2"}, "mean_electronic_permittivity": 2.64}, "structure": {"cell": {"a": 9.055, "b": 17.662, "c": 9.842}, "sites": [["N", "16b", 0.0759, 0.101, 0], ["H", "8a", 0, 0, 0.7196], ["H", "16b", 0.0233, 0.3743, 0.5242], ["H", "16b", 0.0739, 0.0763, 0.905], ["H", "16b", 0.1606, 0.1395, -0.0059], ["H", "16b", 0.1474, 0.3107, 0.3232], ["In", "8a", 0, 0, 0.3567], ["P", "16b", 0.0339, 0.2989, 0.8758], ["O", "16b", 0.019, 0.1218, 0.3393], ["O", "16b", 0.0775, 0.2522, 0.751], ["O", "16b", 0.0806, 0.0538, 0.7248], ["O", "16b", 0.0905, 0.247, 0.4444]], "relaxed_in": "r²SCAN", "starting_structure": "a calculated one from the Materials Project"}, "ground_state": {"method": "r²SCAN", "program": "dft", "energy_above_hull_meV_per_atom": 0, "magnetic_order": "none"}, "notes_on_the_results": {"notes": ["By the unsettled areas, the line of largest area above 50 cm⁻¹, at 3288 cm⁻¹ and of symmetry A1, has an efficiency of 36.7 × 10⁻⁹ per cm and steradian, and 13% of the area of all the transverse lines above 50 cm⁻¹. Together, they have 293 × 10⁻⁹ per cm and steradian.", "A spectrum might not resolve the strongest and the line at 3288.1 cm⁻¹. As one line, they would have an efficiency of 50.7 × 10⁻⁹ per cm and steradian, but only vibrations that symmetry makes equal count as one line here.", "No strongest line or area counts as a value, since the structure is unstable as calculated.", "In the vibration at 3288 cm⁻¹, with the largest move of an atom taken as 0.1 Å, the first-order changes of length include 0.00 to +0.10 Å for N–H (1.03 to 1.04 Å long).", "For the three strongest lines by the unsettled areas, the sites with at least 15% of the kinetic energy are: H4 (63%) and H2 (30%) in the A1 line at 3288 cm⁻¹; H3 (85%) in the A1 line at 3211 cm⁻¹; O3 (35%) and O2 (27%) in the A1 line at 563 cm⁻¹. An element's sites are numbered in the structure's order.", "An imaginary frequency means that in r²SCAN the crystal would distort along that vibration. Moving the atoms along the vibration at 488i cm⁻¹ would lower the space group to Cc.", "Polar modes are given at their transverse frequencies, with only the Raman area that is scattered within about 15 cm⁻¹ of those. Their longitudinal and oblique waves scatter at other frequencies, up to 3374 cm⁻¹, and are left out of the lines, the total and the shares.", "Its harmonic spectrum, by frozen waves, has a mode of 486i cm⁻¹ at Γ, so the crystal may distort at 0 K, and all of this is for the undistorted structure."]}, "run_times": {"this_property": ["r²SCAN DFPT Γ-point phonons, permittivity and Born charges with their ground state (44 atoms, 32 k-points, further k-points of its own for the field's response): 1.9 min on 16 vCPUs (Intel Xeon).", "r²SCAN DFPT Raman tensors and χ⁽²⁾ with their ground state (44 atoms, 9 k-points, 4×4×4 k-mesh for the density and further k-points of its own for the field's response): 55 s on 16 vCPUs (AMD EPYC).", "Together these used 45 vCPU-minutes."]}}